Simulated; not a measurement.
{"formula": "TlBiTe2", "space_group": "R-3m", "property": "point defect", "of": {"defect": "Te vacancy"}, "method": {"name": "r²SCAN+rVV10 supercell at one k-point, searched from several starting structures in PBEsol, corrected for its size, and set against HSE06's band edges", "program": "VASP 6.6.1, with our DFT code for the band edges and the permittivity, and pydefect 0.10.1 for the correction", "known_error": "Seven anion vacancies' levels were 0.6 eV from measured ones on average; formation energies were 0.5 eV off for Schottky and Frenkel pairs, nearly all in halides, and a like calculation of neutral oxygen vacancies was 0.8 eV off."}, "notes": ["Charges from +2 to −4 were calculated, in a supercell of 48 atoms whose images lie 12.2 Å apart. There, at one mean-value k-point, away from Γ, VASP relaxed 22 defect structures with PBEsol, and then, with r²SCAN+rVV10, the best at each charge that the defect held. A relaxation stops, often at its first step in the second functional, once it is predicted to gain under 4 meV more in the first or 8 meV in the second, and that gain is counted. One that runs out of steps may have up to 50 meV left. The size correction (after Kumagai and Oba) uses a static permittivity of 65 to 114 by axis.", "The remaining notes are on the crystal's structure and ground state.", "Without spin–orbit coupling, the gap in r²SCAN+rVV10 of a compound of Pb, Bi or Po can be far wider than the real one, as it is in PbTe and Bi₂Te₃.", "With spin–orbit coupling a gap in r²SCAN+rVV10 is usually too narrow, so it needn't be nearer the real one than the gap without."], "caution": "Some of these results are doubtful; see the notes after them.", "values": {"host_band_gap_eV": 0.67, "stable_charges": [2, 0, -2], "further_charges_may_be_stable": true, "transition_levels": [{"charges": "+2/0", "above_valence_band_eV": 0.43, "below_conduction_band_eV": 0.24}, {"charges": "0/-2", "above_valence_band_eV": 0.53, "below_conduction_band_eV": 0.14}], "formation_energy_with_fermi_level_at_valence_band_top_eV": {"+2": 0.5, "+1": 1.04, "0": 1.36, "-1": 2.13, "-2": 2.41}, "formation_energy_with_fermi_level_in_mid_gap_eV": 1.17, "growth_for_these_energies": {"favours_the_defect": "most", "chemical_potentials_from_elements_at_0_K_eV": {"Te": -0.56}, "in_equilibrium_with": ["elemental Bi", "solid Tl₉BiTe₆ from the Materials Project"]}, "opposite_growth": {"chemical_potentials_from_elements_at_0_K_eV": {"Te": 0.0}, "in_equilibrium_with": ["elemental Te"], "adds_to_formation_energy_eV": 0.56}, "capture_of_a_carrier": {"charge_before": 1, "captures": "electron", "zero_phonon_line_eV": 0.35, "relaxation_energy_eV": 0.28, "mean_phonon_energy_meV": 8, "huang_rhys_factor": 34.7, "classical_barrier_to_nonradiative_capture_eV": 0.0, "emission_peak_if_radiative_eV": null, "emission_width_at_300_K_eV": null}}, "structure": {"cell": {"a": 4.522, "c": 23.504}, "sites": [["Tl", "3a", 0, 0, 0], ["Bi", "3b", 0, 0, 0.5], ["Te", "6c", 0, 0, 0.242]], "relaxed_in": "r²SCAN+rVV10", "starting_structure": "a calculated one from the Materials Project"}, "ground_state": {"method": "r²SCAN+rVV10", "program": "our DFT code", "energy_above_hull_meV_per_atom": 0, "magnetic_order": "none"}, "notes_on_the_results": {"notes": ["Aligned by the mean electrostatic potential, HSE06's valence-band top lies 0.10 eV below r²SCAN+rVV10's, and its conduction-band bottom 0.02 eV above r²SCAN+rVV10's, whose gap is 0.55 eV with the supercell's settings. Spin–orbit coupling is left out, and may narrow that gap by up to about 1 eV. Unless it is said below, a deep level stays put while those edges move, so its depth changes by that edge's shift.", "The level (+2/0) takes more than one electron at once (negative U), and there the charge +1 lies 0.11 eV higher. The level (0/−2) takes more than one electron at once (negative U), and there the charge −1 lies 0.24 eV higher.", "At a charge of +2, its 3 nearest Bi (at first 3.15 Å away) move about 0.2 Å outwards, and its 3 nearest Tl (at first 3.38 Å away) move about 0.05 Å inwards. At a charge of 0, its 3 nearest Bi (at first 3.15 Å away) move about 0.25 Å inwards, and its 3 nearest Tl (at first 3.38 Å away) move by under 0.05 Å on average. At a charge of −2, one Bi atom nearby moves 2.0 Å towards the site, and then has 1 Te at 2.99 Å, 2 Bi at 3.12 to 3.17 Å and 1 Tl at 3.43 Å. At a charge of −4, one Bi atom nearby moves 2.5 Å, into the empty site, and then has 2 Bi at 3.05 to 3.10 Å and 3 Tl at 3.31 to 3.39 Å.", "At a charge of +1 the defect can capture an electron from the conduction-band bottom, which frees 0.35 eV. The atoms then move, by 7.4 amu^½ Å in mass-weighted distance, and give 0.28 eV to phonons, so the emission peaks at 0.07 eV. Of that relaxation, 0.04 eV is the correction for the cell's size, mostly for the ions' polarisation beyond it. The motion and its forces are only those within the cell. By the forces that set off that motion, the phonons' mean energy is 8 meV, and so the Huang–Rhys factor is 35. That makes the band 0.11 eV wide at half its height in the cold, and 0.28 eV at 300 K. The two states' parabolas cross 0.00 eV up, which is the classical barrier to capture without light. Any error in HSE06's gap passes into these energies. This capture is at the level (+1/0), 0.32 eV above the valence-band top and 0.35 eV below the conduction-band bottom. That isn't among the levels above, since the state at a charge of +1 misses being stable by 0.11 eV where it comes nearest. In that state, with one unpaired electron and 71% of the atoms' spin on three Bi and three Te, its 3 nearest Bi (at first 3.15 Å away) move by under 0.05 Å on average, and its 3 nearest Tl (at first 3.38 Å away) move by under 0.05 Å on average. Stiff modes rule the phonons' mean energy, so the Huang–Rhys factor is a lower bound. By these energies so much of what the capture frees goes to phonons that it would hardly give light, so its peak and width are only for information. In our tests in GaN, this method's emission peaks were 0.15 to 0.9 eV too low.", "That near the conduction-band bottom, and at so high a charge, (0/−2) may not lie in the gap at all, given the error of the correction for the cell's size. At a charge of −4 the defect has more electrons than its kind usually holds. The extra electrons may be trapped on the host's atoms beside it, and no run shows whether they would be lower if trapped far away.", "A charge more negative than −2 would be unusual for this defect, and isn't counted. Whether a charge more negative than −2 is stable isn't known, since that turns on an energy that this method can't give.", "These numbers aren't settled, and are only for information. With the Fermi level at the valence-band top, the formation energy came out at 2.95 eV at a charge of −3 and 3.48 eV at −4. Counted from the valence-band top, the runs put the level (−2/−4) at 0.54 eV.", "At a charge of −4 it has in effect become Bi on Te's site beside a vacancy of Bi. No barrier to that change was calculated, so a plain vacancy may persist, with other levels. Only the nearest neighbours are listed, so longer bonds may be left out."]}, "run_times": {"this_property": ["Our DFT code, r²SCAN single point, 2 runs (4 atoms): 7 s (64 k-points) and 10 s (256 k-points) on 4 vCPUs (AMD EPYC).", "Our DFT code, r²SCAN single point with band energies, 3 runs (4 atoms, 196 k-points): from 5 s (bands at 11 k-points) to 15 s (bands at 98 k-points) on 4 vCPUs (AMD EPYC), summing to 27 s.", "Our DFT code, HSE06 single point with band energies (4 atoms, 108 k-points, bands at 2 k-points): 33 s on 16 vCPUs (AMD EPYC).", "Our DFT code, r²SCAN single point with band energies (4 atoms, 196 k-points, bands at 4 k-points): 8 s on 4 vCPUs (Intel Xeon 6975P-C).", "Our DFT code, r²SCAN DFPT Γ-point phonons, permittivity and Born charges with their ground state (4 atoms, 256 k-points, further k-points of its own for the field's response): 3.3 min on 4 vCPUs (Intel Xeon Platinum 8175M).", "pydefect, finite-size charge corrections, 25 runs: 2 to 3 s each on 4 vCPUs (AMD EPYC), summing to 63 s.", "Its runs, timed or not, include those on the perfect crystal, and any on an element, but not those behind its hull of competing phases."]}}